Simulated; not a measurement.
{"formula": "BaFeN3", "space_group": "Cmcm", "property": "refractive index and optical absorption", "method": {"name": "r²SCAN by independent particles, moved to HSE06's gap, without excitons, local fields, phonons or spin–orbit coupling", "program": "dft", "known_error": "We have no test on magnets, and in our tests on 54 other crystals with direct gaps over 1.2 eV, it missed the refractive index measured below the gap by 3% on average."}, "notes": ["HSE06 can open a false gap in a magnetic chalcogenide, pnictide or intermetallic compound of V, Cr, Fe, Co or Ni that is really a metal, or make a real gap far too wide: in one of our tests three times the measured one.", "The onsets share the error of HSE06's gap. In our tests on 44 magnetic insulators of 3d metals, HSE06 missed the measured gap, mostly an edge of absorption, by 0.7 eV on average, and was usually too wide.", "The remaining notes are on the crystal's structure and ground state.", "r²SCAN can choose the wrong magnetic order, or give one to a crystal that really has none."], "caution": "Some of these results are doubtful; see the notes after them.", "values": {"refractive_index_at_long_wavelengths": 3.05, "electronic_permittivity": 9.29, "refractive_index_at_589_nm": 4.01, "refractive_index_at_589_nm_by_polarisation": {"along a": 5.21, "along b": 3.35, "along c": 3.22}, "birefringence_at_long_wavelengths": 0.785, "birefringence_at_589_nm": 1.99, "abbe_number": null, "onset_of_direct_absorption_at_1_per_μm_eV": 1.77, "onset_above_band_gap_eV": 0.11, "onset_of_direct_absorption_at_10_per_μm_eV": 2.21, "direct_absorption_at_589_nm_per_μm": 6.8, "efficiency_of_an_ideal_solar_cell_0.5_μm_thick_by_direct_absorption_percent": 25.8}, "structure": {"cell": {"a": 4.163, "b": 12.613, "c": 5.78}, "sites": [["Ba", "4c", 0, 0.3789, 0.25], ["Fe", "4c", 0, 0.0868, 0.25], ["N", "4a", 0, 0, 0], ["N", "8g", 0.1478, 0.6785, 0.25]], "relaxed_in": "r²SCAN", "starting_structure": "a calculated one from the Alexandria database"}, "ground_state": {"method": "r²SCAN", "program": "dft", "energy_above_hull_meV_per_atom": 0, "magnetic_order": "antiferromagnetic"}, "notes_on_the_results": {"notes": ["Every transition is moved up by 1.16 eV, which makes the least direct gap 1.73 eV, as in HSE06. The band gap in HSE06 is 1.66 eV, and without phonons nothing is absorbed between the two.", "The transition across r²SCAN's least direct gap, at Γ, is forbidden or nearly so: its Kane energy 2|p|²/m is under 0.01 eV. The first transition at that point whose mean Kane energy is 1 eV or more lies 1.98 eV higher.", "Some polarisation reaches 1 per μm at 1.76 eV, and at 2.11 eV all of them do, a spread of 0.35 eV. By axis, it is first reached at 1.82 eV along a, 2.11 eV along b and 1.76 eV along c.", "Up to 9 eV, the mean ε₂, smoothed by 0.1 eV, has peaks of 18 at 2.6 eV, 11 at 3.7 eV, 11 at 4.4 eV and 3.2 at 7.4 eV.", "Light of 589 nm lies above the direct gap, so the index there is the real part of a complex one, which we haven't tested and which can change fast with the wavelength. The mean index rises by 0.3424 from 656 to 486 nm, for an Abbe number of 8.8, which doesn't count, since the crystal absorbs at or near those wavelengths.", "Sunlight (AM1.5G) offers 23.7 mA/cm² above the band gap of 1.66 eV, of which a film 500 nm thick on a mirror, with no reflection at its front, absorbs 20.6 by direct transitions. With only the radiative loss of a perfect absorber with that gap, a film's efficiency would be 25.8%. That is as uncertain as the absorption near the edge.", "The shift exceeds the gap that it corrects, so the strength of the absorption near the edge is uncertain. Where that absorption is strong, the index is uncertain too, even at long wavelengths. In a magnet one shift for all transitions is crude, and those within an ion's own shell, which colour many such crystals, are missing.", "The remaining notes are on the crystal's structure and ground state.", "Without a U, the gap in r²SCAN of a compound with moments on an open d shell can be several times too narrow."]}, "run_times": {"this_property": ["HSE06 single point with band energies (10 atoms, 48 k-points, bands at 2 k-points, spin-polarised): 37 s on 16 vCPUs (AMD EPYC).", "r²SCAN single point with independent-particle optics (10 atoms, 320 k-points, 80-point k-mesh for the optics, 94 bands, k·p interpolation between the k-points, spin-polarised): 1.8 min on 4 vCPUs (AMD EPYC).", "r²SCAN single point with independent-particle optics (10 atoms, 320 k-points, 1 k-point for the optics, 34 empty bands, spin-polarised): 1.8 min on 4 vCPUs (AMD EPYC).", "Together these used 24 vCPU-minutes."]}}